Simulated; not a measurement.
{"formula": "FeAl3Si2", "space_group": "Pbcn", "property": "core-level shift in X-ray photoemission", "of": {"line": "Si 2p", "reference": "silicon, in space group 227"}, "method": {"name": "r²SCAN without spin–orbit coupling, with a core electron lifted to the Fermi level on one atom in a supercell of 48 atoms, and the valence electrons relaxed (ΔSCF). Our own script subtracts the reference crystal's result", "program": "VASP 6.6.1, with our DFT code and pydefect 0.10.1 for a charged supercell's images", "known_error": "In our tests on 43 lines of metals it missed the measured shifts by 0.3 eV on average, and Pd's and Pt's in intermetallics were about 0.6 too high."}, "notes": ["The reference is counted from its valence band's top, so the shift is higher than it would be from its Fermi level, by up to its gap. The reference's hole is corrected for its periodic images, and that is subtracted with it.", "A positive shift is a higher binding energy than the reference's. The initial-state part is from the level's depth in the ground state, and the screening part is positive where the hole is screened less well than in the reference. Satellites, vibrations and surfaces are left out.", "The level's depth is from the crystal's own cell, and the screening part from two runs of the supercell with the same settings, with the hole and without. There the hole's atom is a species of its own, and the others may have softer PAW files.", "The reference was calculated at its measured structure.", "The remaining notes are on the crystal's structure and ground state.", "r²SCAN puts the magnetic metals Cr, Fe and Co too low in energy beside many of their compounds, so one that has been made can seem unstable, most of all where that element is among its competing phases."], "structure": {"cell": {"a": 6.022, "b": 6.025, "c": 9.408}, "sites": [["Fe", "4c", 0, 0.0118, 0.25], ["Al", "4a", 0, 0, 0], ["Al", "8d", 0.1397, 0.3675, 0.1366], ["Si", "8d", 0.1636, 0.3275, 0.8451]], "relaxed_in": "r²SCAN", "starting_structure": "a calculated one from the Materials Project"}, "values": {"binding_energy_from_the_fermi_level_eV": 98.95, "binding_energy_shift_eV": 0.16, "initial_state_part_eV": 0.59, "screening_part_eV": -0.43, "counted_from": "the Fermi level", "reference_counted_from": "the valence band's top"}, "ground_state": {"method": "r²SCAN", "program": "our DFT code", "energy_above_hull_meV_per_atom": 16, "magnetic_order": "none"}, "run_times": {"this_property": ["Our DFT code, r²SCAN DFPT permittivity and Born charges with their ground state (2 atoms, 9×9×9 k-mesh, 9×9×9 k-mesh for the density and further k-points of its own for the field's response): 3 s on 4 vCPUs (AMD EPYC).", "pydefect, image-charge correction: 2 s on 4 vCPUs (AMD EPYC).", "Its runs, timed or not, include those on its reference."]}}